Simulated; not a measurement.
{"formula": "Y2Ni2Zn3", "space_group": "C2/m", "property": "relaxed structure and formation energy", "method": {"name": "r²SCAN", "program": "dft", "known_error": "On alloys and other crystals with few anions or none in our tests, it missed measured formation enthalpies by 0.05 eV per atom and volumes by 1.5% on average. Its competing phases and elements may have used one too. Put on one zero, their energies agreed within 0.13 meV per atom in nine of ten, but about one magnetic run in fifty ended in another state."}, "notes": ["A learned potential took the relaxation's first steps, and DFT finished it. No distortion of lower symmetry was looked for, except any that an order of spins or orbitals brings, so the crystal may be unstable against one.", "The hull is built from a list of measured and predicted phases of these elements, in the same method. Most of those were relaxed by a learned potential and then loosely by DFT, which in a few left the potential's cell as it was.", "In our tests the cohesive energies of 22 transition metals missed by 0.4 eV per atom on average, and a compound carries its elements' errors in proportion.", "The states at the Fermi level are averaged over about 0.1 eV.", "A label such as Zn1 counts that element's sites, in the structure's order.", "Our list of phases has no other structure of this formula, so none was compared."], "structure": {"cell": {"a": 9.502, "b": 4.003, "c": 6.901, "beta": 114.17}, "sites": [["Y", "4i", 0.3587, 0, 0.2307], ["Ni", "4i", 0.3659, 0, 0.8059], ["Zn", "2a", 0, 0, 0], ["Zn", "4i", 0.1397, 0, 0.4397]], "relaxed_in": "r²SCAN", "before_relaxation": {"source": "a calculated one from the Open Quantum Materials Database", "space_group": "C2/m", "cell": {"a": 9.517, "b": 4.053, "c": 6.915, "beta": 113.8}, "sites": [["Y", "4i", 0.358, 0, 0.229], ["Ni", "4i", 0.3639, 0, 0.8058], ["Zn", "2a", 0, 0, 0], ["Zn", "4i", 0.1367, 0, 0.4403]]}}, "values": {"formation_energy_eV_per_atom": -0.431, "energy_above_hull_meV_per_atom": 1, "cohesive_energy_eV_per_atom": 3.57, "band_gap_eV": 0.0, "states_at_fermi_level_per_eV_per_atom": 0.49, "unenhanced_sommerfeld_coefficient_mJ_per_K2_per_mol_of_atoms": 1.16, "density_g_per_cm3": 6.81, "volume_Å3_per_atom": 17.11, "magnetic_order": "none", "dimensions_of_bonding": 3, "is_polar": false, "nearest_neighbours_Å": {"Ni–Zn": 2.45, "Y–Ni": 2.73}, "neighbours": {"Y": "4 Ni (1 at 2.73, 2 at 2.86 and 1 at 2.96 Å), 8 Zn at 2.98 to 3.18 Å and 3 Y (1 at 3.58 and 2 at 3.61 Å)", "Ni": "5 Zn (2 at 2.45, 1 at 2.56 and 2 at 2.61 Å), 4 Y (1 at 2.73, 2 at 2.86 and 1 at 2.96 Å) and 1 Ni at 2.84 Å", "Zn1": "4 Ni at 2.45 Å, 2 Zn at 2.77 Å and 6 Y (2 at 3.12 and 4 at 3.18 Å) [distorted icosahedron]", "Zn2": "3 Ni (1 at 2.56 and 2 at 2.61 Å), 4 Zn (3 at 2.77 and 1 at 3.09 Å) and 5 Y (1 at 2.98, 2 at 3.02 and 2 at 3.17 Å) [distorted cuboctahedron]"}, "lowest_mixture_of_other_formulas": [{"formula": "Y3Ni6Zn2", "space_group": "Im-3m", "share_of_atoms": 0.449, "formation_energy_eV_per_atom": -0.42, "structure_is_from": "Alexandria"}, {"formula": "YZn2", "space_group": "Imma", "share_of_atoms": 0.429, "formation_energy_eV_per_atom": -0.453, "structure_is_by_analogy": true}, {"formula": "YNi2Zn3", "space_group": "P6/mmm", "share_of_atoms": 0.122, "formation_energy_eV_per_atom": -0.407, "structure_is_by_analogy": true}], "energy_above_that_mixture_meV_per_atom": 1}, "notes_on_the_results": {"notes": ["The formation energy is relative to hcp Y (ferromagnetic in r²SCAN, unlike the real metal; the moments lower it by about 40 meV per atom), ferromagnetic fcc Ni and hcp Zn.", "The relaxed crystal is itself among the listed phases, one from OQMD.", "No lower state came from starting with parallel or opposed spins."]}, "run_times": {"relaxation_and_ground_state": ["The learned potential PET-OMat, first guess at the structure, which DFT may not use (7 atoms): 11 s on 4 vCPUs (Intel Xeon).", "r²SCAN single point, 7 runs (7 atoms): from 11 s (288 k-points, light settings) to 49 s (288 k-points, spin-polarised, light settings) on 4 vCPUs (AMD EPYC), summing to 2.9 min.", "r²SCAN single point, 5 runs: from 10 s (7 atoms, 756 k-points) to 23 s (14 atoms, 144 k-points, spin-polarised, light settings) on 16 vCPUs (AMD EPYC), summing to 88 s.", "r²SCAN relaxation (7 atoms, 324 k-points, 6 steps): 8 s on 16 vCPUs (Intel Xeon).", "r²SCAN single point with band energies (7 atoms, 400 k-points, bands at 488 k-points): 20 s on 16 vCPUs (AMD EPYC).", "Together these used 43 vCPU-minutes."]}}